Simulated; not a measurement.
{"formula": "Bi2Cu2O2TeSe", "space_group": "P4mm", "property": "surface energy and band edges", "of": {"face": "(1 0 1)", "terminations": ["Bi, with O at 0.47 Å beneath it as cut", "Bi, with Cu at 0.40 Å beneath it as cut"]}, "method": {"name": "r²SCAN on a slab, with HSE06 for the band edges that are marked so", "program": "dft", "known_error": "In our tests on ten faces, ionisation energies were on average 0.4 eV off in HSE06 and 0.8 in r²SCAN, and up to 1.1 and 1.7 too low (MgO), and seven faces' affinities 0.3 and 0.4 eV off on average, and up to 0.9 and 1.2; the surface energy is untested."}, "notes": ["The band edges given are the crystal's own.", "The surface stress is rough: in our test on one face of a metal, it went from 0.8 to 1.9 N/m with the mesh and the thickness.", "The cut breaks 5.0 Bi–O (2.32 to 2.36 Å), 5.0 Bi–Te (3.37 Å), 2.5 Cu–Se (2.48 Å) and 2.5 Cu–Te (2.67 Å) bonds per nm², besides 5.0 Bi–Se (3.31 Å) and 5.0 Cu–Cu (2.81 Å) contacts, for the two new faces together.", "The slab's two sides differ, so its energy and stress are their means, and any pair of numbers is in the order of the terminations.", "The slab is bare and stoichiometric. A learned potential (PET-OMat) chose its cut and starting positions, from which r²SCAN relaxed it, with its middle held. A reconstruction may have been missed.", "The remaining notes are on the crystal's structure and ground state.", "r²SCAN puts Cu's and Ag's filled d levels too high, so such a compound's gap is typically 0.6 to 1.1 eV too narrow, and can close.", "With spin–orbit coupling a gap in r²SCAN is usually too narrow, so it needn't be nearer the real one than the gap without."], "caution": "Some of these results are doubtful; see the notes after them.", "values": {"mean_surface_energy_J_per_m2": 0.42, "ionisation_energy_eV": [3.75, 3.74], "electron_affinity_eV": [3.57, 3.56], "ionisation_energy_hse06_eV": [3.96, 3.92], "electron_affinity_hse06_eV": [3.43, 3.39], "work_function_eV": [3.57, 3.55], "mean_tensile_surface_stress_averaged_over_directions_N_per_m": 0.2, "outer_atoms_move_out_from_slab_middle_A": [{"Bi": -0.26}, {"Bi": -0.22}]}, "structure": {"cell": {"a": 3.973, "c": 9.343}, "sites": [["Bi", "1a", 0, 0, 0], ["Bi", "1b", 0.5, 0.5, 0.2642], ["Cu", "2c", 0.5, 0, 0.6536], ["O", "2c", 0.5, 0, 0.1286], ["Te", "1a", 0, 0, 0.4628], ["Se", "1b", 0.5, 0.5, 0.8128]], "relaxed_in": "r²SCAN", "starting_structure": "a calculated one from the Open Quantum Materials Database", "slab": {"atoms": 40, "thickness_A": 18.3, "surface_cell": {"a": 3.97, "b": 10.15, "gamma": 90.0}}}, "ground_state": {"method": "r²SCAN", "program": "dft", "energy_above_hull_meV_per_atom": 24, "magnetic_order": "none"}, "notes_on_the_results": {"notes": ["The slab has next to no gap, because its faces have states of their own or charge passes between them. Moments or a larger reconstruction could open a gap and lower the energy.", "HSE06 was run on a mesh that is coarse for a slab with no gap, so its band edges are less sure.", "The values leave out spin–orbit coupling, which takes the crystal's gap from 0.18 to 0.00 eV, and can move both band edges. If it inverts the bands, the real face may have states that cross the gap.", "Another cut of this face gives 0.52 J/m², as the mean of its two sides.", "The remaining notes are on the crystal's structure and ground state.", "Spin–orbit coupling takes the ground state's density of states at the Fermi level from 0.00 to 0.03 per eV per atom."]}, "run_times": {"this_property": ["The learned potential PET-OMat, first guess at the structure, which DFT may not use (8 atoms): 11 s on 4 vCPUs (AMD EPYC).", "The learned potential PET-OMat, screening and relaxations of candidate slabs, 3 runs (at most 128 atoms): from 38 s (1 face) to 7.5 min (13 faces) on 16 vCPUs (AMD EPYC), summing to 9.2 min.", "r²SCAN single point, 23 runs: from 16 s (24 atoms, 24 k-points, cell with vacuum) to 6.8 min (96 atoms, 42 k-points, cell with vacuum) on 16 vCPUs (AMD EPYC), summing to 43 min.", "r²SCAN single point, 10 runs: from 15 s (8 atoms, 216 k-points) to 1.7 min (8 atoms, 1,540 k-points) on 4 vCPUs (AMD EPYC), summing to 8.4 min.", "r²SCAN relaxation in a fixed cell, 14 runs (cell with vacuum): from 31 s (24 atoms, 18 k-points, 8 steps) to 14 min (96 atoms, 20 k-points, 9 steps) on 16 vCPUs, summing to 32 min.", "r²SCAN single point with band energies, 3 runs (bands at 21 k-points, cell with vacuum): from 69 s (40 atoms, 24 k-points) to 3.9 min (40 atoms, 84 k-points) on 16 vCPUs (AMD EPYC), summing to 7.7 min.", "r²SCAN single point with band energies, 2 runs (8 atoms, bands at 1 k-point): 10 s (147 k-points) and 10 s (150 k-points) on 4 vCPUs (AMD EPYC).", "HSE06 single point with band energies (8 atoms, 147 k-points, bands at 5 k-points): 24 s on 16 vCPUs (AMD EPYC).", "HSE06 single point (8 atoms, 147 k-points): 32 s on 16 vCPUs (AMD EPYC).", "HSE06 single point with band energies (8 atoms, 147 k-points, bands at 5 k-points): 1.9 min on 16 vCPUs (Intel Xeon).", "HSE06 single point, 5 runs (cell with vacuum): from 83 s (24 atoms, 10 k-points) to 7.9 min (64 atoms, 6 k-points) on 16 vCPUs (AMD EPYC), summing to 16 min.", "Together these used 30 vCPU-hours.", "These runs were for 5 cuts of its faces together."]}}